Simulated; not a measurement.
{"material": "amorphous In₂Ti₂O₇ on 4H-SiC", "family": "amorphous insulators on GaN and silicon carbide", "design": {"channel": "4H-SiC", "host": "Ti", "guest": "In", "share": 0.5, "nitrogen": 0}, "what": "one periodic stack of amorphous In₂Ti₂O₇ and 4H-SiC(0001), with two interfaces", "formula": "In18Ti18C120H24O75Si120", "method": "Quenched from the melt with the learned potential PET-MAD, and partly relaxed in r²SCAN with the channel's inner planes held. The barriers use this stack's line-up, HSE06 edges for the channel, and dielectric-dependent PBE0 edges for the vibrating glass. The channel is two mirrored halves, whose backs are capped with hydrogen and face each other across a gap.", "check_against_measurements": {"summary": "Barriers for holes were compared with 18 photoemission values from three groups, mostly of simple oxides on GaN. A change of insulator within one group's values was 0.63 eV off, against 1.03 eV for predicting no change, but among the metal oxides alone it was hardly better than predicting no change. Barriers for electrons failed the same check (1.6 eV off, no better than no change), and oxynitrides, the interface's own dipole and the other properties are unchecked.", "properties": {"barrier for holes": {"bar": "missed, with an error in a change of 0.63 eV, where 0.5 was allowed and predicting no change gives 1.03", "least_change_taken_as_resolved": "0.65 eV"}}, "failed": {"barrier for electrons": "an error in a change of 1.63 eV, against a bar of 0.50 and 1.60 for predicting no change"}}, "known_limit": "Against 12 measured cases on GaN and SiC, ten of this method's conduction edges were within about 0.8 eV, as often high as low. MgO's was about 3 eV too low, and that of an oxide of Al and Ti 1.5 eV too high. So a change in the barrier for electrons between insulators was no better than predicting none.", "caveats": ["By our own rule, a cell is partly crystallised if its cations' strongest Bragg peak is over half a perfect crystal's. Glassy ones have 0.15 to 0.4 of it, and some lie between.", "The hybrid's gaps of these glasses can miss those of real films by about 2 eV either way. Silica's is 9.9 eV against a measured 8.9 (Afanas'ev and Stesmans, 2000), and MgO's barriers on GaN are 2.3 eV for holes and 0.1 for electrons, against a measured 1.2 and 2.8 (Supardan and colleagues, 2019)."], "quench_ps": 14.1, "partly_crystallised": false, "strongest_bragg_peak_of_the_cations": 0.254, "barriers_ev": {"electrons": -0.838, "holes": 2.104}, "r2scan_gap_at_one_k_point_ev": 1.796, "largest_force_left_ev_angstrom": 0.096, "structure_from_learned_potential": {"lattice_angstrom": [[9.228, 5.328, 0.0], [-9.228, 5.328, 0.0], [0.0, 0.0, 43.474]], "sites_fractional": [["Si", 0.0004, 0.5004, 0.6292], ["Si", 0.1695, 0.8381, 0.6302], ["Si", 0.0032, 0.0034, 0.6312], ["Si", 0.1681, 0.3372, 0.6302], ["Si", 0.3349, 0.6698, 0.6318], ["Si", 0.3346, 0.1685, 0.6306], ["Si", 0.5057, 0.5036, 0.6312], ["Si", 0.6682, 0.8372, 0.6317], ["Si", 0.4988, 0.0049, 0.6307], ["Si", 0.6701, 0.3399, 0.63], ["Si", 0.8371, 0.669, 0.6299], ["Si", 0.835, 0.1698, 0.6307], ["C", 0.168, 0.6692, 0.6164], ["C", 0.3337, 0.003, 0.6153], ["C", 0.1689, 0.1703, 0.6162], ["C", 0.3372, 0.5033, 0.6169], ["C", 0.5015, 0.8373, 0.6169], ["C", 0.5014, 0.3359, 0.6162], ["C", 0.6694, 0.671, 0.6163], ["C", 0.8347, 0.0026, 0.6168], ["C", 0.6685, 0.1703, 0.6165], ["C", 0.8357, 0.5026, 0.6149], ["C", 0.0026, 0.8368, 0.6161], ["C", 0.0008, 0.3343, 0.6155], ["Si", 0.167, 0.6672, 0.5728], ["Si", 0.3332, 0.0004, 0.5724], ["Si", 0.167, 0.1672, 0.5728], ["Si", 0.3343, 0.5006, 0.573], ["Si", 0.5002, 0.8339, 0.5732], ["Si", 0.5, 0.3338, 0.5727], ["Si", 0.6669, 0.6675, 0.5728], ["Si", 0.8333, 0.0002, 0.573], ["Si", 0.6669, 0.1672, 0.5728], ["Si", 0.8336, 0.5003, 0.5721], ["Si", 0.0004, 0.834, 0.5727], ["Si", 0.9999, 0.3331, 0.5723], ["C", 0.1667, 0.5, 0.5581], ["C", 0.3333, 0.8333, 0.5581], ["C", 0.1667, 1.0, 0.5581], ["C", 0.3333, 0.3333, 0.5581], ["C", 0.5, 0.6667, 0.5581], ["C", 0.5, 0.1667, 0.5581], ["C", 0.6667, 0.5, 0.5581], ["C", 0.8333, 0.8333, 0.5581], ["C", 0.6667, 1.0, 0.5581], ["C", 0.8333, 0.3333, 0.5581], ["C", 0.0, 0.6667, 0.5581], ["C", 0.0, 0.1667, 0.5581], ["Si", 0.1667, 0.5, 0.5145], ["Si", 0.3333, 0.8333, 0.5145], ["Si", 0.1667, 1.0, 0.5145], ["Si", 0.3333, 0.3333, 0.5145], ["Si", 0.5, 0.6667, 0.5145], ["Si", 0.5, 0.1667, 0.5145], ["Si", 0.6667, 0.5, 0.5145], ["Si", 0.8333, 0.8333, 0.5145], ["Si", 0.6667, 1.0, 0.5145], ["Si", 0.8333, 0.3333, 0.5145], ["Si", 0.0, 0.6667, 0.5145], ["Si", 0.0, 0.1667, 0.5145], ["C", 0.1667, 0.6667, 0.5], ["C", 0.3333, 0.0, 0.5], ["C", 0.1667, 0.1667, 0.5], ["C", 0.3333, 0.5, 0.5], ["C", 0.5, 0.8333, 0.5], ["C", 0.5, 0.3333, 0.5], ["C", 0.6667, 0.6667, 0.5], ["C", 0.8333, 0.0, 0.5], ["C", 0.6667, 0.1667, 0.5], ["C", 0.8333, 0.5, 0.5], ["C", 0.0, 0.8333, 0.5], ["C", 0.0, 0.3333, 0.5], ["Si", 0.1667, 0.6667, 0.4566], ["Si", 0.3333, 0.0, 0.4566], ["Si", 0.1667, 0.1667, 0.4566], ["Si", 0.3333, 0.5, 0.4566], ["Si", 0.5, 0.8333, 0.4566], ["Si", 0.5, 0.3333, 0.4566], ["Si", 0.6667, 0.6667, 0.4566], ["Si", 0.8333, 0.0, 0.4566], ["Si", 0.6667, 0.1667, 0.4566], ["Si", 0.8333, 0.5, 0.4566], ["Si", 0.0, 0.8333, 0.4566], ["Si", 0.0, 0.3333, 0.4566], ["C", 1.0, 0.5, 0.4423], ["C", 0.1667, 0.8333, 0.4423], ["C", 0.0, 0.0, 0.4423], ["C", 0.1667, 0.3333, 0.4423], ["C", 0.3333, 0.6667, 0.4423], ["C", 0.3333, 0.1667, 0.4423], ["C", 0.5, 0.5, 0.4423], ["C", 0.6667, 0.8333, 0.4423], ["C", 0.5, 1.0, 0.4423], ["C", 0.6667, 0.3333, 0.4423], ["C", 0.8333, 0.6667, 0.4423], ["C", 0.8333, 0.1667, 0.4423], ["Si", 1.0, 0.5, 0.3987], ["Si", 0.1667, 0.8333, 0.3987], ["Si", 0.0, 0.0, 0.3987], ["Si", 0.1667, 0.3333, 0.3987], ["Si", 0.3333, 0.6667, 0.3987], ["Si", 0.3333, 0.1667, 0.3987], ["Si", 0.5, 0.5, 0.3987], ["Si", 0.6667, 0.8333, 0.3987], ["Si", 0.5, 1.0, 0.3987], ["Si", 0.6667, 0.3333, 0.3987], ["Si", 0.8333, 0.6667, 0.3987], ["Si", 0.8333, 0.1667, 0.3987], ["C", 0.1667, 0.6667, 0.3842], ["C", 0.3333, 0.0, 0.3842], ["C", 0.1667, 0.1667, 0.3842], ["C", 0.3333, 0.5, 0.3842], ["C", 0.5, 0.8333, 0.3842], ["C", 0.5, 0.3333, 0.3842], ["C", 0.6667, 0.6667, 0.3842], ["C", 0.8333, 0.0, 0.3842], ["C", 0.6667, 0.1667, 0.3842], ["C", 0.8333, 0.5, 0.3842], ["C", 0.0, 0.8333, 0.3842], ["C", 0.0, 0.3333, 0.3842], ["H", 0.1667, 0.6667, 0.3596], ["H", 0.3333, 0.0, 0.3596], ["H", 0.1667, 0.1667, 0.3596], ["H", 0.3333, 0.5, 0.3596], ["H", 0.5, 0.8333, 0.3596], ["H", 0.5, 0.3333, 0.3596], ["H", 0.6667, 0.6667, 0.3596], ["H", 0.8333, 0.0, 0.3596], ["H", 0.6667, 0.1667, 0.3596], ["H", 0.8333, 0.5, 0.3596], ["H", 0.0, 0.8333, 0.3596], ["H", 0.0, 0.3333, 0.3596], ["Si", 0.0014, 0.5052, 0.998], ["Si", 0.1679, 0.84, 0.9997], ["Si", 0.9976, 0.0019, 0.9996], ["Si", 0.1644, 0.3315, 0.9996], ["Si", 0.3353, 0.6724, 1.0], ["Si", 0.3364, 0.1705, 0.0012], ["Si", 0.4992, 0.5014, 0.9999], ["Si", 0.668, 0.8379, 0.0007], ["Si", 0.4997, 0.9999, 0.9994], ["Si", 0.6662, 0.3393, 0.9993], ["Si", 0.8331, 0.6726, 0.9985], ["Si", 0.8326, 0.1718, 0.9981], ["C", 0.1672, 0.6707, 0.0135], ["C", 0.3355, 0.0029, 0.0147], ["C", 0.1665, 0.1669, 0.0144], ["C", 0.3316, 0.5018, 0.0135], ["C", 0.5009, 0.836, 0.0149], ["C", 0.5012, 0.3372, 0.0152], ["C", 0.6663, 0.6694, 0.014], ["C", 0.8335, 0.0051, 0.0144], ["C", 0.6651, 0.1702, 0.0134], ["C", 0.8344, 0.5048, 0.013], ["C", 0.9993, 0.8361, 0.0141], ["C", 0.0002, 0.3375, 0.0134], ["Si", 0.1665, 0.6671, 0.0574], ["Si", 0.3339, 0.0004, 0.0579], ["Si", 0.1663, 0.1664, 0.0578], ["Si", 0.3328, 0.5002, 0.0574], ["Si", 0.5002, 0.8339, 0.058], ["Si", 0.5005, 0.334, 0.0581], ["Si", 0.6668, 0.667, 0.0576], ["Si", 0.8335, 0.0012, 0.0577], ["Si", 0.6663, 0.1673, 0.0572], ["Si", 0.8337, 0.5009, 0.0571], ["Si", 0.9997, 0.8337, 0.0576], ["Si", 0.9999, 0.3342, 0.0572], ["C", 0.1667, 0.5, 0.0723], ["C", 0.3333, 0.8333, 0.0723], ["C", 0.1667, 1.0, 0.0723], ["C", 0.3333, 0.3333, 0.0723], ["C", 0.5, 0.6667, 0.0723], ["C", 0.5, 0.1667, 0.0723], ["C", 0.6667, 0.5, 0.0723], ["C", 0.8333, 0.8333, 0.0723], ["C", 0.6667, 1.0, 0.0723], ["C", 0.8333, 0.3333, 0.0723], ["C", 0.0, 0.6667, 0.0723], ["C", 0.0, 0.1667, 0.0723], ["Si", 0.1667, 0.5, 0.1158], ["Si", 0.3333, 0.8333, 0.1158], ["Si", 0.1667, 1.0, 0.1158], ["Si", 0.3333, 0.3333, 0.1158], ["Si", 0.5, 0.6667, 0.1158], ["Si", 0.5, 0.1667, 0.1158], ["Si", 0.6667, 0.5, 0.1158], ["Si", 0.8333, 0.8333, 0.1158], ["Si", 0.6667, 1.0, 0.1158], ["Si", 0.8333, 0.3333, 0.1158], ["Si", 0.0, 0.6667, 0.1158], ["Si", 0.0, 0.1667, 0.1158], ["C", 0.1667, 0.6667, 0.1303], ["C", 0.3333, 0.0, 0.1303], ["C", 0.1667, 0.1667, 0.1303], ["C", 0.3333, 0.5, 0.1303], ["C", 0.5, 0.8333, 0.1303], ["C", 0.5, 0.3333, 0.1303], ["C", 0.6667, 0.6667, 0.1303], ["C", 0.8333, 0.0, 0.1303], ["C", 0.6667, 0.1667, 0.1303], ["C", 0.8333, 0.5, 0.1303], ["C", 0.0, 0.8333, 0.1303], ["C", 0.0, 0.3333, 0.1303], ["Si", 0.1667, 0.6667, 0.1738], ["Si", 0.3333, 0.0, 0.1738], ["Si", 0.1667, 0.1667, 0.1738], ["Si", 0.3333, 0.5, 0.1738], ["Si", 0.5, 0.8333, 0.1738], ["Si", 0.5, 0.3333, 0.1738], ["Si", 0.6667, 0.6667, 0.1738], ["Si", 0.8333, 0.0, 0.1738], ["Si", 0.6667, 0.1667, 0.1738], ["Si", 0.8333, 0.5, 0.1738], ["Si", 0.0, 0.8333, 0.1738], ["Si", 0.0, 0.3333, 0.1738], ["C", 1.0, 0.5, 0.1881], ["C", 0.1667, 0.8333, 0.1881], ["C", 0.0, 0.0, 0.1881], ["C", 0.1667, 0.3333, 0.1881], ["C", 0.3333, 0.6667, 0.1881], ["C", 0.3333, 0.1667, 0.1881], ["C", 0.5, 0.5, 0.1881], ["C", 0.6667, 0.8333, 0.1881], ["C", 0.5, 1.0, 0.1881], ["C", 0.6667, 0.3333, 0.1881], ["C", 0.8333, 0.6667, 0.1881], ["C", 0.8333, 0.1667, 0.1881], ["Si", 1.0, 0.5, 0.2317], ["Si", 0.1667, 0.8333, 0.2317], ["Si", 0.0, 0.0, 0.2317], ["Si", 0.1667, 0.3333, 0.2317], ["Si", 0.3333, 0.6667, 0.2317], ["Si", 0.3333, 0.1667, 0.2317], ["Si", 0.5, 0.5, 0.2317], ["Si", 0.6667, 0.8333, 0.2317], ["Si", 0.5, 1.0, 0.2317], ["Si", 0.6667, 0.3333, 0.2317], ["Si", 0.8333, 0.6667, 0.2317], ["Si", 0.8333, 0.1667, 0.2317], ["C", 0.1667, 0.6667, 0.2462], ["C", 0.3333, 0.0, 0.2462], ["C", 0.1667, 0.1667, 0.2462], ["C", 0.3333, 0.5, 0.2462], ["C", 0.5, 0.8333, 0.2462], ["C", 0.5, 0.3333, 0.2462], ["C", 0.6667, 0.6667, 0.2462], ["C", 0.8333, 0.0, 0.2462], ["C", 0.6667, 0.1667, 0.2462], ["C", 0.8333, 0.5, 0.2462], ["C", 0.0, 0.8333, 0.2462], ["C", 0.0, 0.3333, 0.2462], ["H", 0.1667, 0.6667, 0.2708], ["H", 0.3333, 0.0, 0.2708], ["H", 0.1667, 0.1667, 0.2708], ["H", 0.3333, 0.5, 0.2708], ["H", 0.5, 0.8333, 0.2708], ["H", 0.5, 0.3333, 0.2708], ["H", 0.6667, 0.6667, 0.2708], ["H", 0.8333, 0.0, 0.2708], ["H", 0.6667, 0.1667, 0.2708], ["H", 0.8333, 0.5, 0.2708], ["H", 0.0, 0.8333, 0.2708], ["H", 0.0, 0.3333, 0.2708], ["O", 0.9932, 0.7687, 0.7851], ["In", 0.669, 0.1816, 0.935], ["O", 0.0939, 0.7177, 0.8426], ["O", 0.9797, 0.0548, 0.8015], ["Ti", 0.0267, 0.2446, 0.8164], ["Ti", 0.3565, 0.4281, 0.8196], ["O", 0.205, 0.8325, 0.7262], ["O", 0.1786, 0.8625, 0.9625], ["Ti", 0.698, 0.5271, 0.697], ["O", 0.4285, 0.9204, 0.7867], ["O", 0.3188, 0.3287, 0.9138], ["O", 0.9087, 0.2284, 0.7794], ["Ti", 0.8631, 0.732, 0.7524], ["O", 0.1589, 0.3413, 0.668], ["In", 0.7481, 0.9739, 0.8711], ["O", 0.606, 0.9956, 0.9071], ["O", 0.5504, 0.9371, 0.8483], ["In", 0.2146, 0.8593, 0.773], ["In", 0.453, 0.0243, 0.8747], ["O", 0.8951, 0.1756, 0.8509], ["O", 0.1248, 0.5104, 0.7208], ["O", 0.4804, 0.0403, 0.7245], ["O", 0.6251, 0.4831, 0.906], ["In", 0.0723, 0.6619, 0.6978], ["O", 0.9357, 0.7731, 0.9053], ["O", 0.6641, 0.6561, 0.7209], ["Ti", 0.0976, 0.8149, 0.8773], ["O", 0.2687, 0.8723, 0.9029], ["O", 0.8667, 0.475, 0.7849], ["O", 0.1904, 0.2381, 0.8376], ["O", 0.0902, 0.3566, 0.9069], ["Ti", 0.0117, 0.3466, 0.6986], ["O", 0.5663, 0.2171, 0.8464], ["In", 0.8578, 0.5538, 0.9278], ["O", 0.4028, 0.6787, 0.9078], ["O", 0.6689, 0.8407, 0.67], ["Ti", 0.145, 0.0459, 0.8302], ["O", 0.721, 0.6462, 0.781], ["O", 0.2625, 0.0995, 0.7242], ["O", 0.5235, 0.5102, 0.6693], ["Ti", 0.5308, 0.8284, 0.9336], ["O", 0.1788, 0.846, 0.6682], ["In", 0.5332, 0.4844, 0.757], ["O", 0.9875, 0.8901, 0.8493], ["Ti", 0.1174, 0.2129, 0.9254], ["O", 0.8859, 0.6208, 0.723], ["Ti", 0.6429, 0.3969, 0.8659], ["O", 0.4464, 0.7614, 0.7362], ["In", 0.8531, 0.993, 0.6974], ["O", 0.4994, 0.9875, 0.9611], ["O", 0.1557, 0.3127, 0.9622], ["O", 0.3305, 0.1614, 0.6684], ["Ti", 0.8526, 0.0309, 0.7681], ["O", 0.0275, 0.4303, 0.8307], ["O", 0.006, 0.5185, 0.96], ["In", 0.4871, 0.6637, 0.6972], ["O", 0.8356, 0.1744, 0.6693], ["O", 0.3704, 0.5793, 0.8433], ["Ti", 0.5439, 0.9427, 0.7512], ["O", 0.8401, 0.6551, 0.6669], ["O", 0.5035, 0.4383, 0.8524], ["O", 0.4934, 0.4842, 0.9626], ["O", 0.9995, 0.4884, 0.667], ["O", 0.8287, 0.1791, 0.9611], ["In", 0.478, 0.1668, 0.8022], ["In", 0.1872, 0.5731, 0.9278], ["O", 0.3495, 0.176, 0.9635], ["O", 0.3488, 0.6894, 0.9621], ["O", 0.6774, 0.9203, 0.7837], ["O", 0.7987, 0.5301, 0.845], ["O", 0.454, 0.3488, 0.7948], ["O", 0.3344, 0.6704, 0.669], ["O", 0.6329, 0.1847, 0.7722], ["In", 0.2464, 0.2577, 0.7015], ["O", 0.1756, 0.6468, 0.7853], ["In", 0.8193, 0.7194, 0.8244], ["O", 0.4903, 0.0217, 0.6679], ["In", 0.9541, 0.3773, 0.876], ["O", 0.675, 0.772, 0.845], ["O", 0.8325, 0.6858, 0.9608], ["In", 0.6545, 0.1853, 0.6961], ["O", 0.0091, 0.009, 0.6684], ["Ti", 0.2809, 0.0094, 0.9337], ["O", 0.4697, 0.1663, 0.9138], ["O", 0.4453, 0.5936, 0.7873], ["In", 0.2655, 0.5458, 0.758], ["In", 0.5231, 0.6122, 0.8803], ["O", 0.6756, 0.3548, 0.6677], ["O", 0.2534, 0.0054, 0.8567], ["Ti", 0.3137, 0.9994, 0.7004], ["Ti", 0.0238, 0.5795, 0.8118], ["O", 0.7682, 0.3464, 0.8985], ["O", 0.6781, 0.7955, 0.9084], ["O", 0.1901, 0.3771, 0.7927], ["O", 0.669, 0.8413, 0.9627], ["O", 0.2519, 0.0455, 0.7964], ["O", 0.1608, 0.0524, 0.916], ["O", 0.9012, 0.9174, 0.7415], ["O", 0.3613, 0.4574, 0.7263], ["O", 0.9856, 0.9996, 0.9621], ["Ti", 0.4733, 0.349, 0.9334], ["Ti", 0.8673, 0.8757, 0.9289], ["O", 0.8439, 0.3252, 0.72], ["O", 0.6636, 0.3498, 0.961], ["O", 0.0418, 0.5965, 0.898], ["O", 0.7315, 0.0336, 0.7308], ["Ti", 0.8109, 0.3173, 0.7628], ["In", 0.5017, 0.778, 0.8162], ["O", 0.9196, 0.0453, 0.9079], ["O", 0.0296, 0.2054, 0.718], ["O", 0.6104, 0.381, 0.7248]]}, "structure_after_r2scan": {"lattice_angstrom": [[9.228, 5.328, 0.0], [-9.228, 5.328, 0.0], [0.0, 0.0, 43.474]], "sites_fractional": [["Si", 0.9987, 0.496, 0.6292], ["Si", 0.1677, 0.834, 0.6303], ["Si", 0.0019, 0.0003, 0.6314], ["Si", 0.1663, 0.3335, 0.6301], ["Si", 0.333, 0.6662, 0.6322], ["Si", 0.3333, 0.1645, 0.6306], ["Si", 0.5041, 0.4998, 0.6307], ["Si", 0.6661, 0.8326, 0.6319], ["Si", 0.4976, 0.0024, 0.6309], ["Si", 0.6694, 0.337, 0.6291], ["Si", 0.8351, 0.666, 0.6296], ["Si", 0.8329, 0.1658, 0.6309], ["C", 0.1665, 0.6656, 0.6167], ["C", 0.3323, 0.9992, 0.6154], ["C", 0.1678, 0.1672, 0.6164], ["C", 0.3356, 0.5004, 0.6171], ["C", 0.4999, 0.8344, 0.6175], ["C", 0.5, 0.3324, 0.616], ["C", 0.6678, 0.6678, 0.6162], ["C", 0.8331, 0.999, 0.6172], ["C", 0.6673, 0.1673, 0.6166], ["C", 0.8354, 0.5005, 0.6148], ["C", 0.0013, 0.8341, 0.6163], ["C", 0.9992, 0.3306, 0.6155], ["Si", 0.1668, 0.6666, 0.5728], ["Si", 0.3329, 0.9997, 0.5724], ["Si", 0.1668, 0.1666, 0.5728], ["Si", 0.334, 0.5002, 0.573], ["Si", 0.4999, 0.8334, 0.5733], ["Si", 0.4996, 0.3331, 0.5725], ["Si", 0.6667, 0.6671, 0.5727], ["Si", 0.833, 0.9995, 0.5731], ["Si", 0.6668, 0.1665, 0.5727], ["Si", 0.8338, 0.5001, 0.572], ["Si", 0.0003, 0.8336, 0.5727], ["Si", 0.9995, 0.3324, 0.5723], ["C", 0.1667, 0.5, 0.5581], ["C", 0.3333, 0.8333, 0.5581], ["C", 0.1667, 1.0, 0.5581], ["C", 0.3333, 0.3333, 0.5581], ["C", 0.5, 0.6667, 0.5581], ["C", 0.5, 0.1667, 0.5581], ["C", 0.6667, 0.5, 0.5581], ["C", 0.8333, 0.8333, 0.5581], ["C", 0.6667, 1.0, 0.5581], ["C", 0.8333, 0.3333, 0.5581], ["C", 0.0, 0.6667, 0.5581], ["C", 0.0, 0.1667, 0.5581], ["Si", 0.1667, 0.5, 0.5145], ["Si", 0.3333, 0.8333, 0.5145], ["Si", 0.1667, 1.0, 0.5145], ["Si", 0.3333, 0.3333, 0.5145], ["Si", 0.5, 0.6667, 0.5145], ["Si", 0.5, 0.1667, 0.5145], ["Si", 0.6667, 0.5, 0.5145], ["Si", 0.8333, 0.8333, 0.5145], ["Si", 0.6667, 1.0, 0.5145], ["Si", 0.8333, 0.3333, 0.5145], ["Si", 0.0, 0.6667, 0.5145], ["Si", 0.0, 0.1667, 0.5145], ["C", 0.1667, 0.6667, 0.5], ["C", 0.3333, 0.0, 0.5], ["C", 0.1667, 0.1667, 0.5], ["C", 0.3333, 0.5, 0.5], ["C", 0.5, 0.8333, 0.5], ["C", 0.5, 0.3333, 0.5], ["C", 0.6667, 0.6667, 0.5], ["C", 0.8333, 0.0, 0.5], ["C", 0.6667, 0.1667, 0.5], ["C", 0.8333, 0.5, 0.5], ["C", 0.0, 0.8333, 0.5], ["C", 0.0, 0.3333, 0.5], ["Si", 0.1667, 0.6667, 0.4566], ["Si", 0.3333, 0.0, 0.4566], ["Si", 0.1667, 0.1667, 0.4566], ["Si", 0.3333, 0.5, 0.4566], ["Si", 0.5, 0.8333, 0.4566], ["Si", 0.5, 0.3333, 0.4566], ["Si", 0.6667, 0.6667, 0.4566], ["Si", 0.8333, 0.0, 0.4566], ["Si", 0.6667, 0.1667, 0.4566], ["Si", 0.8333, 0.5, 0.4566], ["Si", 0.0, 0.8333, 0.4566], ["Si", 0.0, 0.3333, 0.4566], ["C", 1.0, 0.5, 0.4423], ["C", 0.1667, 0.8333, 0.4423], ["C", 0.0, 0.0, 0.4423], ["C", 0.1667, 0.3333, 0.4423], ["C", 0.3333, 0.6667, 0.4423], ["C", 0.3333, 0.1667, 0.4423], ["C", 0.5, 0.5, 0.4423], ["C", 0.6667, 0.8333, 0.4423], ["C", 0.5, 1.0, 0.4423], ["C", 0.6667, 0.3333, 0.4423], ["C", 0.8333, 0.6667, 0.4423], ["C", 0.8333, 0.1667, 0.4423], ["Si", 1.0, 0.5, 0.3987], ["Si", 0.1667, 0.8333, 0.3987], ["Si", 0.0, 0.0, 0.3987], ["Si", 0.1667, 0.3333, 0.3987], ["Si", 0.3333, 0.6667, 0.3987], ["Si", 0.3333, 0.1667, 0.3987], ["Si", 0.5, 0.5, 0.3987], ["Si", 0.6667, 0.8333, 0.3987], ["Si", 0.5, 1.0, 0.3987], ["Si", 0.6667, 0.3333, 0.3987], ["Si", 0.8333, 0.6667, 0.3987], ["Si", 0.8333, 0.1667, 0.3987], ["C", 0.1667, 0.6667, 0.3842], ["C", 0.3333, 0.0, 0.3842], ["C", 0.1667, 0.1667, 0.3842], ["C", 0.3333, 0.5, 0.3842], ["C", 0.5, 0.8333, 0.3842], ["C", 0.5, 0.3333, 0.3842], ["C", 0.6667, 0.6667, 0.3842], ["C", 0.8333, 0.0, 0.3842], ["C", 0.6667, 0.1667, 0.3842], ["C", 0.8333, 0.5, 0.3842], ["C", 0.0, 0.8333, 0.3842], ["C", 0.0, 0.3333, 0.3842], ["H", 0.1667, 0.6667, 0.3596], ["H", 0.3333, 0.0, 0.3596], ["H", 0.1667, 0.1667, 0.3596], ["H", 0.3333, 0.5, 0.3596], ["H", 0.5, 0.8333, 0.3596], ["H", 0.5, 0.3333, 0.3596], ["H", 0.6667, 0.6667, 0.3596], ["H", 0.8333, 0.0, 0.3596], ["H", 0.6667, 0.1667, 0.3596], ["H", 0.8333, 0.5, 0.3596], ["H", 0.0, 0.8333, 0.3596], ["H", 0.0, 0.3333, 0.3596], ["Si", 0.0002, 0.5, 0.999], ["Si", 0.1661, 0.8352, 0.0005], ["Si", 0.9975, 0.9994, 0.9995], ["Si", 0.164, 0.3297, 0.9995], ["Si", 0.3345, 0.6679, 0.0003], ["Si", 0.3349, 0.1653, 0.0014], ["Si", 0.498, 0.4962, 0.9998], ["Si", 0.6668, 0.833, 0.0009], ["Si", 0.4965, 0.9953, 0.9999], ["Si", 0.6658, 0.3343, 0.9994], ["Si", 0.832, 0.6679, 0.9992], ["Si", 0.8311, 0.1665, 0.9983], ["C", 0.1665, 0.6669, 0.0138], ["C", 0.3333, 0.9989, 0.0152], ["C", 0.1661, 0.1647, 0.0139], ["C", 0.3315, 0.4984, 0.0136], ["C", 0.5003, 0.8323, 0.0148], ["C", 0.5003, 0.3327, 0.015], ["C", 0.6648, 0.6649, 0.014], ["C", 0.8326, 0.0008, 0.0141], ["C", 0.6641, 0.1659, 0.0134], ["C", 0.8333, 0.5007, 0.0132], ["C", 0.998, 0.8332, 0.0142], ["C", 0.9989, 0.3327, 0.0137], ["Si", 0.1665, 0.6665, 0.0576], ["Si", 0.3336, 0.9998, 0.0582], ["Si", 0.1662, 0.166, 0.0577], ["Si", 0.3328, 0.4995, 0.0575], ["Si", 0.5001, 0.8332, 0.0581], ["Si", 0.5003, 0.3332, 0.0581], ["Si", 0.6663, 0.6661, 0.0577], ["Si", 0.8333, 0.0003, 0.0576], ["Si", 0.666, 0.1665, 0.0573], ["Si", 0.8333, 0.5001, 0.0573], ["Si", 0.9993, 0.8333, 0.0577], ["Si", 0.9996, 0.3331, 0.0573], ["C", 0.1667, 0.5, 0.0723], ["C", 0.3333, 0.8333, 0.0723], ["C", 0.1667, 1.0, 0.0723], ["C", 0.3333, 0.3333, 0.0723], ["C", 0.5, 0.6667, 0.0723], ["C", 0.5, 0.1667, 0.0723], ["C", 0.6667, 0.5, 0.0723], ["C", 0.8333, 0.8333, 0.0723], ["C", 0.6667, 1.0, 0.0723], ["C", 0.8333, 0.3333, 0.0723], ["C", 0.0, 0.6667, 0.0723], ["C", 0.0, 0.1667, 0.0723], ["Si", 0.1667, 0.5, 0.1158], ["Si", 0.3333, 0.8333, 0.1158], ["Si", 0.1667, 1.0, 0.1158], ["Si", 0.3333, 0.3333, 0.1158], ["Si", 0.5, 0.6667, 0.1158], ["Si", 0.5, 0.1667, 0.1158], ["Si", 0.6667, 0.5, 0.1158], ["Si", 0.8333, 0.8333, 0.1158], ["Si", 0.6667, 1.0, 0.1158], ["Si", 0.8333, 0.3333, 0.1158], ["Si", 0.0, 0.6667, 0.1158], ["Si", 0.0, 0.1667, 0.1158], ["C", 0.1667, 0.6667, 0.1303], ["C", 0.3333, 0.0, 0.1303], ["C", 0.1667, 0.1667, 0.1303], ["C", 0.3333, 0.5, 0.1303], ["C", 0.5, 0.8333, 0.1303], ["C", 0.5, 0.3333, 0.1303], ["C", 0.6667, 0.6667, 0.1303], ["C", 0.8333, 0.0, 0.1303], ["C", 0.6667, 0.1667, 0.1303], ["C", 0.8333, 0.5, 0.1303], ["C", 0.0, 0.8333, 0.1303], ["C", 0.0, 0.3333, 0.1303], ["Si", 0.1667, 0.6667, 0.1738], ["Si", 0.3333, 0.0, 0.1738], ["Si", 0.1667, 0.1667, 0.1738], ["Si", 0.3333, 0.5, 0.1738], ["Si", 0.5, 0.8333, 0.1738], ["Si", 0.5, 0.3333, 0.1738], ["Si", 0.6667, 0.6667, 0.1738], ["Si", 0.8333, 0.0, 0.1738], ["Si", 0.6667, 0.1667, 0.1738], ["Si", 0.8333, 0.5, 0.1738], ["Si", 0.0, 0.8333, 0.1738], ["Si", 0.0, 0.3333, 0.1738], ["C", 1.0, 0.5, 0.1881], ["C", 0.1667, 0.8333, 0.1881], ["C", 0.0, 0.0, 0.1881], ["C", 0.1667, 0.3333, 0.1881], ["C", 0.3333, 0.6667, 0.1881], ["C", 0.3333, 0.1667, 0.1881], ["C", 0.5, 0.5, 0.1881], ["C", 0.6667, 0.8333, 0.1881], ["C", 0.5, 1.0, 0.1881], ["C", 0.6667, 0.3333, 0.1881], ["C", 0.8333, 0.6667, 0.1881], ["C", 0.8333, 0.1667, 0.1881], ["Si", 1.0, 0.5, 0.2317], ["Si", 0.1667, 0.8333, 0.2317], ["Si", 0.0, 0.0, 0.2317], ["Si", 0.1667, 0.3333, 0.2317], ["Si", 0.3333, 0.6667, 0.2317], ["Si", 0.3333, 0.1667, 0.2317], ["Si", 0.5, 0.5, 0.2317], ["Si", 0.6667, 0.8333, 0.2317], ["Si", 0.5, 1.0, 0.2317], ["Si", 0.6667, 0.3333, 0.2317], ["Si", 0.8333, 0.6667, 0.2317], ["Si", 0.8333, 0.1667, 0.2317], ["C", 0.1667, 0.6667, 0.2462], ["C", 0.3333, 0.0, 0.2462], ["C", 0.1667, 0.1667, 0.2462], ["C", 0.3333, 0.5, 0.2462], ["C", 0.5, 0.8333, 0.2462], ["C", 0.5, 0.3333, 0.2462], ["C", 0.6667, 0.6667, 0.2462], ["C", 0.8333, 0.0, 0.2462], ["C", 0.6667, 0.1667, 0.2462], ["C", 0.8333, 0.5, 0.2462], ["C", 0.0, 0.8333, 0.2462], ["C", 0.0, 0.3333, 0.2462], ["H", 0.1667, 0.6667, 0.2708], ["H", 0.3333, 0.0, 0.2708], ["H", 0.1667, 0.1667, 0.2708], ["H", 0.3333, 0.5, 0.2708], ["H", 0.5, 0.8333, 0.2708], ["H", 0.5, 0.3333, 0.2708], ["H", 0.6667, 0.6667, 0.2708], ["H", 0.8333, 0.0, 0.2708], ["H", 0.6667, 0.1667, 0.2708], ["H", 0.8333, 0.5, 0.2708], ["H", 0.0, 0.8333, 0.2708], ["H", 0.0, 0.3333, 0.2708], ["O", 0.9833, 0.7357, 0.785], ["In", 0.6594, 0.1575, 0.9356], ["O", 0.0853, 0.6783, 0.844], ["O", 0.9639, 0.0127, 0.8041], ["Ti", 0.0179, 0.207, 0.8178], ["Ti", 0.3473, 0.3893, 0.8195], ["O", 0.2017, 0.8151, 0.7266], ["O", 0.1732, 0.8539, 0.9634], ["Ti", 0.6971, 0.5181, 0.6951], ["O", 0.4221, 0.9009, 0.7871], ["O", 0.3135, 0.3094, 0.9152], ["O", 0.8997, 0.1875, 0.7811], ["Ti", 0.8554, 0.704, 0.752], ["O", 0.1549, 0.3326, 0.668], ["In", 0.7381, 0.9377, 0.8715], ["O", 0.5951, 0.9634, 0.9081], ["O", 0.538, 0.8958, 0.8495], ["In", 0.2051, 0.8271, 0.7736], ["In", 0.4441, 0.9905, 0.8751], ["O", 0.8828, 0.1411, 0.8517], ["O", 0.1131, 0.4883, 0.7219], ["O", 0.4753, 0.0171, 0.7249], ["O", 0.6197, 0.4584, 0.9058], ["In", 0.0764, 0.6477, 0.6977], ["O", 0.9314, 0.7448, 0.9068], ["O", 0.6562, 0.6325, 0.7218], ["Ti", 0.0886, 0.7774, 0.8787], ["O", 0.262, 0.8467, 0.9043], ["O", 0.8704, 0.4432, 0.785], ["O", 0.1813, 0.2009, 0.8381], ["O", 0.0729, 0.3116, 0.907], ["Ti", 0.0022, 0.3285, 0.6975], ["O", 0.5572, 0.1802, 0.8467], ["In", 0.8525, 0.5286, 0.9294], ["O", 0.3922, 0.6384, 0.909], ["O", 0.6642, 0.8302, 0.6705], ["Ti", 0.133, 0.0071, 0.8312], ["O", 0.7132, 0.6097, 0.7807], ["O", 0.2594, 0.0817, 0.7242], ["O", 0.5216, 0.5036, 0.6689], ["Ti", 0.5202, 0.7956, 0.9335], ["O", 0.1754, 0.8369, 0.6685], ["In", 0.5241, 0.4507, 0.7561], ["O", 0.9779, 0.8479, 0.8503], ["Ti", 0.1076, 0.1789, 0.9277], ["O", 0.8809, 0.5993, 0.7217], ["Ti", 0.6329, 0.3596, 0.8666], ["O", 0.4367, 0.7354, 0.7374], ["In", 0.846, 0.9813, 0.6974], ["O", 0.4882, 0.9796, 0.9618], ["O", 0.1577, 0.3204, 0.9616], ["O", 0.3301, 0.1543, 0.6684], ["Ti", 0.8379, 0.9894, 0.7704], ["O", 0.0239, 0.3948, 0.8319], ["O", 0.0033, 0.5055, 0.9609], ["In", 0.4799, 0.6463, 0.6973], ["O", 0.832, 0.1676, 0.6696], ["O", 0.3617, 0.5407, 0.8436], ["Ti", 0.5366, 0.9186, 0.7516], ["O", 0.8344, 0.6526, 0.6668], ["O", 0.4916, 0.3976, 0.8528], ["O", 0.4933, 0.4759, 0.9624], ["O", 0.9949, 0.4776, 0.667], ["O", 0.8259, 0.1674, 0.9612], ["In", 0.4676, 0.1311, 0.8023], ["In", 0.1771, 0.5217, 0.9307], ["O", 0.347, 0.1652, 0.9635], ["O", 0.3453, 0.6768, 0.9622], ["O", 0.6608, 0.8812, 0.7853], ["O", 0.7876, 0.4921, 0.8454], ["O", 0.444, 0.3134, 0.7942], ["O", 0.3293, 0.6634, 0.6698], ["O", 0.6286, 0.1634, 0.7722], ["In", 0.2328, 0.2335, 0.7002], ["O", 0.1778, 0.6197, 0.7872], ["In", 0.8095, 0.6808, 0.8245], ["O", 0.4885, 0.0195, 0.6684], ["In", 0.9442, 0.3461, 0.8767], ["O", 0.6662, 0.7329, 0.846], ["O", 0.8317, 0.6769, 0.9612], ["In", 0.6371, 0.1883, 0.6978], ["O", 0.0083, 0.0052, 0.6688], ["Ti", 0.2819, 0.9907, 0.9341], ["O", 0.4662, 0.1459, 0.9135], ["O", 0.4349, 0.5557, 0.7877], ["In", 0.256, 0.5124, 0.7582], ["In", 0.5109, 0.5721, 0.881], ["O", 0.6784, 0.3543, 0.6668], ["O", 0.2422, 0.9654, 0.8573], ["Ti", 0.3099, 0.9822, 0.7004], ["Ti", 0.0225, 0.5446, 0.8129], ["O", 0.7589, 0.3176, 0.8988], ["O", 0.6677, 0.7607, 0.9095], ["O", 0.1792, 0.3406, 0.7933], ["O", 0.6678, 0.831, 0.9626], ["O", 0.2394, 0.0127, 0.7973], ["O", 0.1615, 0.0356, 0.916], ["O", 0.8946, 0.8908, 0.7421], ["O", 0.3532, 0.4318, 0.726], ["O", 0.99, 0.0008, 0.9614], ["Ti", 0.469, 0.3333, 0.9345], ["Ti", 0.8543, 0.844, 0.9304], ["O", 0.8337, 0.2987, 0.7209], ["O", 0.6645, 0.3402, 0.9607], ["O", 0.0373, 0.5621, 0.8997], ["O", 0.7275, 0.0063, 0.734], ["Ti", 0.8109, 0.2826, 0.7636], ["In", 0.4926, 0.7387, 0.8171], ["O", 0.9102, 0.009, 0.908], ["O", 0.0233, 0.1897, 0.7172], ["O", 0.5999, 0.3567, 0.7218]]}, "definitions": "The barrier for holes is the channel's valence edge less the insulator's, and that for electrons is the insulator's conduction edge less the channel's. By our own rule, the glass's valence edge passes over one filled level for every 20 anions, which in oxides usually puts it 0.2 to 0.7 eV under the highest, and with nitrogen can put it further. Its conduction edge passes over up to as many empty levels that are spread over fewer than ten atoms.", "run_times": ["r²SCAN and HSE06 on the channel's crystal (8 atoms): 8 s on 16 vCPUs (Intel Xeon).", "melt, quench and vibrations of the glass with PET-MAD, 6 runs (110 atoms): 2,303 to 4,123 s each on 4 vCPUs (AMD EPYC).", "r²SCAN relaxation of the glass in the DFT code, 6 runs (110 atoms): 194 to 642 s each on 16 vCPUs (AMD EPYC).", "levels of the glass in the DFT code, once with HSE06 and twice with dielectric-dependent PBE0, 6 runs (110 atoms): 297 to 494 s each on 16 vCPUs (AMD EPYC).", "melt and quench of the insulator on the channel with PET-MAD, 10 runs (279 atoms): 996 to 2,407 s each on 16 vCPUs (AMD EPYC, Intel Xeon).", "r²SCAN relaxation of the stack in the DFT code, 10 runs (375 atoms): 235 to 937 s each on 16 vCPUs (Intel Xeon)."]}